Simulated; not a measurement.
{"step": "MoOI4* → MoOI3* + I*", "face": "tetragonal MoSi₂(110)", "about": "Part of a network of reactions for the thermal atomic layer deposition of MoSi2 on itself. The slab was cut from the crystal at rev-vdW-DF2's lattice (a = 3.215, c = 7.867 Å), and is 6.8 Å thick, with its lowest 50% of atoms held and Mo and Si outermost. In rev-vdW-DF2 its surface energy is 8% above that of the lowest face that was tried, (112), at chemical potentials midway between those of the film's equilibria with its two neighbouring solids. In rev-vdW-DF2's tests of this slab with Cl, CO and an adatom, a finer k-mesh than the energies' moved an energy of adsorption by up to 0.005 eV (0.2%), a wider cell (where the site was the same) by 0.007 eV (0.3%), and more held layers by 0.04 eV (2.1%), where the percentages are of those energies' mean size. The film is taken to be this form of the crystal, though it may grow in another, or be amorphous.", "method": "Plane-wave PAW DFT in our DFT code. rev-vdW-DF2 made the structures and vibrations, from starts that learned potentials proposed, and r²SCAN+rVV10, optB88-vdW and RPBE are single points on those structures. optB88-vdW is close kin to rev-vdW-DF2, so their agreement shows little, and RPBE has no dispersion, so it binds large fragments too weakly. A star marks what is adsorbed. Each fragment is alone in its cell on a clean face, where a film that grows is crowded and rough. Energies are electronic, with no zero-point energy unless they say so. The slab is Mo28Si56, with its lowest 42 atoms held, in a cell of 1.25 nm² by 25 Å, with a dipole correction. Its k-mesh is 2×2 shifted for structures and 3×3 for energies, which are extrapolated from a Gaussian smearing of 0.2 eV. Each energy had a search for lower electronic states. rev-vdW-DF2's also tested for a magnet, and the other methods have spin only where it found one. Wavenumbers are with the slab held still, so by the reduced mass the stretch of a bond to one of its atoms is too low, by up to about half where that atom is much the lighter. Reactants and products are each at their lowest found, and apart, from runs that aren't among those timed here. Free molecules and solids were relaxed in rev-vdW-DF2 too, in cells and meshes of their own, and each method has one cutoff for them and the slab. Atoms count as bonded within 1.22 times the sum of their covalent radii plus 0.1 Å, and hollows of different stacking aren't told apart.", "search": "The learned potential PET-MAD began 18 scans and 40 guesses with the bonds half made, and refined the lowest, which it also tried at 24 other places. Another learned potential climbed from 32 copies of the lowest tops. DFT tried 3 of the lowest paths, and a lower one may exist. Moves between sites and conformers are taken to be faster than the step. One calculator jumped between all these structures, which is the likely cause of any warning on its trajectory's energy.", "known_errors": ["Against 15 barriers of small molecules on Ru, Rh, Ir and NiAl, derived from measurements (three are those of functionals that match molecular beams, one of them RPBE), the mean absolute error was 0.41 eV (46% of the mean size) in rev-vdW-DF2, 0.50 (55%) in r²SCAN+rVV10, 0.35 (39%) in optB88-vdW and 0.16 (18%) in RPBE. On average rev-vdW-DF2 put the 7 from the gas 0.56 eV (77%) too low, the 5 splittings on the surface 0.29 eV (31%) too low and the 3 recombinations 0.28 eV (22%) too high. In rev-vdW-DF2, 29 differences between them of over 0.2 eV (0.87 on average) were 58% off, and 86% had the right sign. So rev-vdW-DF2 missed our pass mark (0.2 eV and 25%, with differences under 50% off and 85% right in sign). RPBE met it. Trends between faces are barely tested. No measured case had a halogen, a precursor or a large ligand, or was on Mo or a silicide.", "In all 26 whole reactions that were checked against tabulated enthalpies (of metal halides, carbonyls and RuO₄), all four methods put the way from the gaseous precursor to the film too far uphill, by a mean 1.6 to 1.9 eV a molecule (47% to 57% of the mean size). Their spread doesn't show this error, and how it's shared among the steps is unknown.", "A random 162 steps were searched again on PET-MAD alone, about three times as hard and from another seed. In rev-vdW-DF2 its top was over 0.1 eV lower (about 14% of a typical barrier) in 24, and that much higher in 11. Only 10 of the lower ones were converged saddles that lead to the products, and those were at most 0.5 eV lower.", "As a test of the program alone, VASP made r²SCAN+rVV10 single points on the same structures for 1099 steps of smaller fragments without spin. Its barriers differed from our DFT code's by a mean 0.004 eV (0.6% of their mean size), and by at most 0.03."], "outcome": "The top is a saddle that was converged on DFT's forces, with a negative curvature along its mode. DFT relaxations from its two sides gave the structures before and after it. Those could stop at 0.05 eV/Å, so either may be a shelf and no true minimum.", "top_above_the_reactants_eV": {"rev-vdW-DF2": 0.18, "r²SCAN+rVV10": 0.2, "optB88-vdW": 0.12, "RPBE": 0.16, "range": "0.08 eV, 48% of their mean size (0.08 eV without RPBE)"}, "top_above_the_free_molecule_eV": {"rev-vdW-DF2": -6.35, "r²SCAN+rVV10": -6.61, "optB88-vdW": -6.28, "RPBE": -3.93, "range": "2.68 eV, 46% of their mean size (0.33 eV without RPBE)", "signs": "agree"}, "reaction_energy_eV": {"rev-vdW-DF2": -0.52, "r²SCAN+rVV10": -0.49, "optB88-vdW": -0.52, "RPBE": -0.64, "range": "0.15 eV, 28% of their mean size (0.03 eV without RPBE)", "signs": "agree"}, "rates": {"about": "By transition-state theory, at kT/h over the highest in free energy of the top and the two sides, with no tunnelling, diffusion or count of equivalent paths. Where two fragments meet, a constant is per site, and is to be multiplied by both coverages. The adsorbate's atoms vibrate harmonically on a rigid slab, with imaginary modes and those under 50 cm⁻¹ raised to that, which understates the entropy of what is loosely bound.", "°C": [200, 300, 400], "forward": {"rev-vdW-DF2_zero_point_change_to_the_top_eV": -0.01, "rev-vdW-DF2_prefactor_over_the_top_at_300_°C_per_s": "3.3e+12", "log10_rate_constant_per_s": {"rev-vdW-DF2": [10.7, 11.0, 11.3], "r²SCAN+rVV10": [10.4, 10.8, 11.1], "optB88-vdW": [11.3, 11.5, 11.6], "RPBE": [10.9, 11.2, 11.4], "range": [0.9, 0.7, 0.5], "range_without_RPBE": [0.9, 0.7, 0.5]}}, "backward": {"rev-vdW-DF2_zero_point_change_to_the_top_eV": 0.01, "rev-vdW-DF2_prefactor_over_the_top_at_300_°C_per_s": "8.9e+11", "log10_rate_constant_per_s": {"rev-vdW-DF2": [4.5, 5.8, 6.7], "r²SCAN+rVV10": [4.5, 5.8, 6.7], "optB88-vdW": [5.0, 6.2, 7.0], "RPBE": [3.3, 4.8, 5.9], "range": [1.7, 1.4, 1.1], "range_without_RPBE": [0.5, 0.4, 0.3]}}, "from_the_gas": {"about": "Of an ideal gas that is trapped at every collision, and then either leaves or takes this step, on 15 sites a nm².", "collisions_per_site_and_s_at_10_Pa": [3200.0, 2900.0, 2700.0], "log10_chance_per_collision": {"rev-vdW-DF2": [0.0, 0.0, 0.0], "r²SCAN+rVV10": [0.0, 0.0, 0.0], "optB88-vdW": [0.0, 0.0, 0.0], "RPBE": [0.0, 0.0, 0.0], "range": [0.0, 0.0, 0.0], "range_without_RPBE": [0.0, 0.0, 0.0]}}}, "in_rev-vdW-DF2": {"apart": {"MoOI4*": "Mo to 2 Mo and 2 Si; I to 1 Mo and 1 Si; I to 1 Mo (×2); O to 1 Mo and 1 Si", "MoOI3*": "Mo to 2 Mo and 2 Si; I to 1 Mo and 1 Si (×2); I to 1 Mo; O to 1 Mo", "I*": "I to 1 Mo"}, "along_the_path": {"before": {"eV_against_the_top_on_the_structures_mesh": -0.15, "parting_Mo1–I3_Å": 3.04, "bonded": "Mo to 2 Mo and 2 Si; I to 1 Mo and 1 Si; I to 1 Mo (×2); O to 1 Mo and 1 Si"}, "top": {"eV_against_the_top_on_the_structures_mesh": 0.0, "parting_Mo1–I3_Å": 3.82, "bonded": "Mo to 2 Mo and 2 Si; I to 1 Mo (×3); O to 1 Mo and 1 Si"}, "after": {"eV_against_the_top_on_the_structures_mesh": -0.46, "parting_Mo1–I3_Å": 5.05, "bonded": "Mo to 2 Mo and 2 Si; I to 1 Mo (×4); O to 1 Mo and 1 Si"}}, "at_the_top": {"bonds_to_the_slab_Å": {"Mo1–Si(s)": [2.43, 2.53], "Mo1–Mo(s)": [2.73, 3.28], "I3–Mo(s)": [2.79], "I4–Mo(s)": [2.81], "I5–Mo(s)": [2.85], "O6–Si(s)": [1.73], "O6–Mo(s)": [2.09]}, "own_bonds_Å": {"Mo1–I2": 2.69, "Mo1–I4": 2.82, "Mo1–I5": 2.95, "Mo1–O6": 2.14}, "bader_charge_e": -1.82, "bader_charges_e": {"Mo1": 0.8, "I2": -0.36, "I3": -0.33, "I4": -0.34, "I5": -0.27, "O6": -1.33}, "work_function_eV": {"clean": 4.45, "with_it": 5.27}, "d_band_centre_of_the_bonded_atoms_when_clean_eV": -0.11, "largest_move_of_a_slab_atom_Å": 0.32, "wavenumbers_cm-1": "36i 31 33 46 47 60 73 82 106 111 117 119 169 185 232 362 451 543", "structure_Å": "Mo1 0.00 0.00 1.90; I2 -0.79 0.90 4.31; I3 2.54 2.75 2.65; I4 2.38 -1.22 2.79; I5 -1.27 -2.57 2.60; O6 -2.06 0.27 1.38; Si(s) -0.30 -1.26 -0.16; Si(s) 1.38 1.08 0.07; Mo(s) 2.22 -1.49 0.00; Mo(s) -1.18 1.53 -0.04; Mo(s) 3.08 2.96 -0.08; Mo(s) -2.07 -3.06 -0.10; Si(s) -2.96 -0.59 0.17"}}, "notes": ["No barrier was sought between the gas and its adsorbed state."], "run_times": ["a search for a fragment's poses with the learned potential PET-MAD (90 atoms): 816 s on 16 vCPUs (Intel Xeon).", "a search for a step's saddles with the learned potential PET-MAD (90 atoms): 739 s on 16 vCPUs (AMD EPYC).", "rev-vdW-DF2 search for a saddle and its ends in our DFT code, with the learned potential PET-MAD choosing the steps (90 atoms): 1,057 s on 16 vCPUs (AMD EPYC).", "rev-vdW-DF2 relaxation of a slab in our DFT code (84 atoms): 23 s on 16 vCPUs (AMD EPYC).", "rev-vdW-DF2 single point on a slab in our DFT code, with a search for lower electronic states, 3 runs (84 to 90 atoms): 23 to 343 s each on 16 vCPUs (AMD EPYC).", "r²SCAN+rVV10 single point on a slab in our DFT code, with a search for lower electronic states, 2 runs (84 to 90 atoms): 89 to 177 s each on 16 vCPUs (AMD EPYC).", "optB88-vdW single point on a slab in our DFT code, with a search for lower electronic states, 2 runs (84 to 90 atoms): 34 to 42 s each on 16 vCPUs (AMD EPYC).", "RPBE single point on a slab in our DFT code, with a search for lower electronic states, 2 runs (84 to 90 atoms): 37 to 78 s each on 16 vCPUs (AMD EPYC).", "searches for saddles and their ends with a learned potential, and not DFT (90 atoms): 21 s on one shared H100.", "rev-vdW-DF2 force constants of an adsorbate by finite differences in our DFT code (90 atoms): 475 s on 16 vCPUs (AMD EPYC)."]}